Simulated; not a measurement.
{"material": "Pnma Ni₂Si(101) on Pbcn Mo₂C(010)", "family": "joints between two conductors", "design": {"substrate": "Mo2C", "film": "Ni2Si", "fit": 1}, "method": "One abrupt interface between two stoichiometric slabs in vacuum, at 0 K, with the film strained to the substrate. Indices are on the axes of each space group's standard setting. Each crystal was relaxed beforehand in r²SCAN+rVV10 in VASP. The learned potential PET-MAD ranked its faces and endings, and with D3 chose the arrangement, and but for magnetic metals and some other magnets set the film's thinning and inner displacements and each slab's far face, which DFT holds as they are. r²SCAN+rVV10 in our DFT code (PAW, 480 eV, dipole correction) relaxed up to 6 Å on each side of the interface, and the same atoms of each slab alone, for up to three pairs of endings. The values are those of the pair with the highest work of separation less the cost of its two cuts, which is the potential's less what the bare slabs gain in DFT.", "check_against_measurements": {"summary": "The works were compared with published values for 30 pairs. The 6 pairs of solid elements, whose values rest on estimated surface energies, were 0.27 J/m² off (root mean square), but the 24 of a metal on a carbide, nitride or boride, mostly measured as liquid drops and then raised by 28% (the median by which the solid metals' calculated surface energies exceed their liquids' measured surface tensions), were 1.3 J/m² too high on average, and their differences hardly beat predicting none (1.15 against 1.26 J/m²). The work functions of 41 faces, nearly all of elements, were 0.31 eV off, and 0.11 eV too low on average. Works between other compounds, and the distance, are unchecked. About a fifth of the library was added after this comparison: most of its magnets, ordered alloys and semimetals, every crystal of over 24 atoms, and those with Pr, Nd or a noble gas.", "properties": {"work of separation": {"bar": "missed, with an error in a change of 1.18 J/m², against a bar of 0.45 and 1.44 for predicting no change", "least_change_taken_as_resolved": "1.45 J/m²"}, "contact potential": {"bar": "missed, with an error in a change of 0.41 eV, against a bar of 0.30 and 0.82 for predicting no change", "least_change_taken_as_resolved": "0.45 eV"}}}, "warnings": ["Nothing tests how far the two crystals would react in time, or whether this interface could be grown. Other faces, endings or oxygen contents can give very different values."], "substrate": {"formula": "Mo2C", "space_group": "Pbcn", "lattice_lengths_A": [4.721, 6.046, 5.207], "face": "(010)", "cells_in_the_ending": 1, "outer_planes_before_relaxing": "Mo₂C, Mo₂C at 1.5 Å", "on_the_relaxed_bare_face": "each element's outermost atom lies at a depth of 0.0 Å for C and 0.2 Å for Mo", "bare_work_function_eV": 4.42}, "film": {"formula": "Ni2Si", "space_group": "Pnma", "lattice_lengths_A": [4.913, 3.698, 6.996], "face": "(101)", "cells_in_the_ending": 1, "outer_planes_before_relaxing": "NiSi, Ni₂Si at 0.7 Å, Ni at 1.2 Å, NiSi at 2.2 Å", "on_the_relaxed_bare_face": "each element's outermost atom lies at a depth of 0.0 Å for Si and 0.2 Å for Ni", "note": "The lattice lengths are the unstrained crystal's, and the bare levels the strained film's.", "bare_work_function_eV": 4.98}, "fit": "3 cells of Ni₂Si(101) on 4 of Mo₂C(010), with [1-1-1] along [100], in 98.3 Å² and 204 atoms; the film is strained by +3.2% and +0.5% in the plane and −1.9% along its normal", "values": {"work_of_separation_J_per_m2": 4.44, "shortest_distance_across_A": 1.89, "contact_potential_eV": 0.57}, "standard_errors": {"work_of_separation_J_per_m2": 0.07, "contact_potential_eV": 0.11, "shortest_distance_across_A": 0.02}, "definitions": {"work_of_separation_J_per_m2": "The energy to part the interface into two relaxed slabs, with the film still strained.", "shortest_distance_across_A": "The shortest distance between an atom of the substrate and one of the film.", "contact_potential_eV": "The film's work function less the substrate's, on the bare faces that join.", "standard_errors": "Rough allowances for tied endings, a field in a slab, charge in r²SCAN's bands or a semimetal's gap on the k-mesh. They aren't statistical, and leave out the method's own error."}, "search": ["the learned potential PET-MAD, with D3's dispersion, relaxed 96 placings of 6 pairs of endings, and has a work of separation of 4.48 J/m² for this one", "Mo₂C ends, before relaxing and in one cell of its face, in Mo₂C, Mo₂C at 1.5 Å", "Ni₂Si ends, before relaxing and in one cell of its face, in NiSi, Ni₂Si at 0.7 Å, Ni at 1.2 Å, NiSi at 2.2 Å"], "other_endings": ["in the same DFT with Ni₂Si ending in NiSi, Ni₂ at 0.5 Å, NiSi at 1.0 Å, NiSi at 2.1 Å, which ranks 0.05 J/m² behind: contact potential +0.50 eV and work of separation 4.36 J/m², with a bare work function of 4.91 eV for Ni₂Si and Ni–C nearest across (its joined cell's furthest atom, of Si, moved 0.37 Å)", "in the same DFT with Mo₂C ending in another arrangement of the same planes, which ranks 0.12 J/m² behind: contact potential +0.79 eV and work of separation 4.30 J/m², with a bare work function of 4.20 eV for Mo₂C and Si–C nearest across (its joined cell's furthest atom, of Ni, moved 0.98 Å)", "another pair of endings ties with the first, in this ranking or in the potential's alone, so its values could have come first"], "bonding": "shortest distance across 1.89 Å (Si–C, the film's atom first); contacts within 1.17 times their covalent radii and 0.7 Å of both atoms' shortest: Si–C 2.0 per nm² at 1.89–2.10 Å, Ni–C 4.1 per nm² at 1.92–2.01 Å, Ni–Mo 14.2 per nm² at 2.35–3.02 Å, Si–Mo 9.2 per nm² at 2.41–2.90 Å", "structure": {"cell_A": [[-9.442, 0.0, 0.0], [-4.721, -10.415, 0.0], [0.0, 0.0, 36.0]], "symbols": "Mo Mo C C Mo Mo Mo Mo C C Mo Mo Mo Mo C C Mo Mo Mo Mo C C Mo Mo Mo Mo C C Mo Mo Mo Mo C C Mo Mo Mo Mo C C Mo Mo Mo Mo C C Mo Mo Mo Mo C C Mo Mo Mo Mo C C Mo Mo Mo Mo C C Mo Mo Mo Mo C C Mo Mo Mo Mo C C Mo Mo Mo Mo C C Mo Mo Mo Mo C C Mo Mo Mo Mo C C Mo Mo Si Ni Ni Ni Si Ni Ni Si Ni Ni Ni Si Si Ni Ni Ni Si Ni Ni Si Ni Ni Ni Si Si Ni Ni Ni Si Ni Ni Si Ni Ni Ni Si Si Ni Ni Ni Si Ni Ni Si Ni Ni Ni Si Si Ni Ni Ni Si Ni Ni Si Ni Ni Ni Si Si Ni Ni Ni Si Ni Ni Si Ni Ni Ni Si Si Ni Ni Ni Si Ni Ni Si Ni Ni Ni Si Si Ni Ni Ni Si Ni Ni Si Ni Ni Ni Si Si Ni Ni Ni Si Ni Ni Si Ni Ni Ni Si", "substrate_atoms": 96, "positions_from_the_learned_potential_A": [[-8.05, -0.42, 6.79], [-6.1, -2.19, 6.79], [-7.08, -3.9, 6.57], [-9.44, -1.3, 8.1], [-8.23, -3.02, 8.17], [-5.93, -4.8, 8.16], [-5.92, -2.2, 9.62], [-8.25, -0.41, 9.62], [-9.44, -3.91, 9.65], [-7.08, -1.3, 11.16], [-5.88, -4.8, 11.16], [-8.29, -3.01, 11.16], [-8.29, -0.42, 12.64], [-5.89, -2.19, 12.66], [-7.09, -3.89, 12.65], [-9.45, -1.3, 14.16], [-8.24, -3.02, 14.22], [-5.92, -4.76, 14.19], [-5.91, -2.16, 15.66], [-8.25, -0.42, 15.63], [-9.47, -3.93, 15.75], [-7.12, -1.26, 17.17], [-6.02, -4.81, 17.05], [-8.14, -3.05, 17.11], [-3.33, -0.42, 6.79], [-1.38, -2.19, 6.79], [-2.36, -3.9, 6.57], [-4.72, -1.3, 8.1], [-3.51, -3.02, 8.17], [-10.65, -4.8, 8.16], [-1.2, -2.2, 9.62], [-3.53, -0.41, 9.62], [-4.72, -3.91, 9.65], [-2.36, -1.3, 11.16], [-10.6, -4.8, 11.16], [-3.57, -3.01, 11.16], [-3.56, -0.42, 12.65], [-1.16, -2.19, 12.65], [-2.36, -3.89, 12.65], [-4.71, -1.31, 14.17], [-3.49, -3.01, 14.22], [-10.67, -4.78, 14.22], [-1.19, -2.17, 15.66], [-3.49, -0.43, 15.65], [-4.68, -3.89, 15.73], [-2.26, -1.29, 17.24], [-10.8, -4.81, 17.15], [-3.4, -3.05, 17.17], [-8.05, -5.62, 6.79], [-6.1, -7.39, 6.79], [-7.08, -9.11, 6.57], [-9.44, -6.51, 8.1], [-8.23, -8.22, 8.17], [-5.93, -10.01, 8.16], [-5.92, -7.4, 9.62], [-8.25, -5.62, 9.62], [-9.44, -9.11, 9.65], [-7.08, -6.51, 11.16], [-5.88, -10.01, 11.16], [-8.29, -8.22, 11.16], [-8.28, -5.61, 12.64], [-5.88, -7.41, 12.63], [-7.07, -9.13, 12.63], [-9.47, -6.5, 14.11], [-8.24, -8.22, 14.13], [-5.94, -10.01, 14.22], [-5.93, -7.39, 15.51], [-8.26, -5.64, 15.56], [-9.46, -9.11, 15.61], [-7.15, -6.53, 17.04], [-5.96, -9.88, 17.17], [-8.13, -8.32, 17.0], [-3.33, -5.62, 6.79], [-10.82, -7.39, 6.79], [-11.8, -9.11, 6.57], [-4.72, -6.51, 8.1], [-12.95, -8.22, 8.17], [-10.65, -10.01, 8.16], [-10.64, -7.4, 9.62], [-3.53, -5.62, 9.62], [-4.72, -9.11, 9.65], [-11.8, -6.51, 11.16], [-10.6, -10.01, 11.16], [-13.01, -8.22, 11.16], [-3.56, -5.59, 12.62], [-10.6, -7.41, 12.62], [-11.81, -9.12, 12.63], [-4.7, -6.49, 14.1], [-12.94, -8.22, 14.18], [-10.66, -10.03, 14.18], [-10.66, -7.39, 15.57], [-3.51, -5.63, 15.58], [-4.72, -9.1, 15.68], [-11.87, -6.53, 17.14], [-10.67, -9.97, 17.09], [-12.78, -8.31, 17.06], [-2.31, -3.03, 29.43], [-11.01, -5.41, 29.16], [-4.4, -2.1, 28.89], [-7.05, -3.01, 28.89], [-7.4, -0.77, 28.85], [-3.67, -4.51, 28.38], [-10.7, -3.48, 27.46], [-5.52, -3.69, 27.4], [-5.93, -1.42, 27.09], [-10.01, -5.88, 26.98], [-3.5, -2.51, 26.66], [-2.67, -4.93, 26.34], [-9.13, -4.18, 25.65], [-6.72, -3.15, 25.37], [-1.8, -3.24, 25.01], [-4.37, -4.2, 24.98], [-4.81, -1.92, 24.81], [-10.51, -5.66, 24.51], [-6.59, -1.11, 23.59], [-2.87, -4.84, 23.31], [-3.3, -2.55, 23.08], [-5.84, -3.52, 23.12], [-10.34, -3.65, 22.82], [-7.96, -2.56, 22.46], [-5.04, -1.74, 21.76], [-4.17, -4.28, 21.41], [-7.21, -0.78, 20.91], [-11.13, -5.35, 21.13], [-2.14, -3.06, 20.92], [-6.41, -3.23, 20.77], [-3.86, -2.09, 19.82], [-8.18, -2.46, 19.58], [-10.05, -3.67, 19.26], [-2.95, -4.51, 19.26], [-6.06, -1.75, 18.69], [-5.05, -3.79, 19.05], [-3.88, -6.5, 29.43], [-12.59, -8.88, 29.16], [-5.97, -5.57, 28.89], [-8.62, -6.49, 28.89], [-8.97, -4.24, 28.85], [-5.24, -7.98, 28.38], [-12.27, -6.95, 27.46], [-7.09, -7.16, 27.4], [-7.51, -4.89, 27.09], [-11.58, -9.35, 26.98], [-5.07, -5.98, 26.66], [-4.25, -8.41, 26.34], [-10.71, -7.65, 25.65], [-8.3, -6.62, 25.37], [-3.37, -6.71, 25.01], [-5.95, -7.67, 24.98], [-6.38, -5.39, 24.81], [-12.08, -9.13, 24.51], [-8.15, -4.6, 23.64], [-4.46, -8.34, 23.34], [-4.89, -6.06, 23.12], [-7.41, -7.05, 23.05], [-11.9, -7.09, 22.83], [-9.48, -6.12, 22.49], [-6.58, -5.32, 21.75], [-5.7, -7.87, 21.38], [-8.67, -4.41, 21.21], [-12.81, -8.83, 21.27], [-3.6, -6.59, 20.85], [-7.84, -6.83, 20.5], [-5.43, -5.82, 19.83], [-9.59, -5.91, 19.44], [-11.62, -6.85, 19.02], [-4.5, -8.29, 19.21], [-7.61, -4.67, 19.06], [-6.4, -7.32, 18.57], [-5.46, -9.98, 29.43], [-9.44, -1.94, 29.16], [-7.55, -9.04, 28.89], [-10.2, -9.96, 28.89], [-10.55, -7.71, 28.85], [-2.1, -1.04, 28.38], [-9.12, -0.01, 27.46], [-3.94, -0.22, 27.4], [-9.08, -8.36, 27.09], [-8.43, -2.41, 26.98], [-6.65, -9.45, 26.66], [-1.1, -1.46, 26.34], [-7.56, -0.71, 25.65], [-9.87, -10.1, 25.37], [-4.94, -10.19, 25.01], [-2.8, -0.73, 24.98], [-7.95, -8.86, 24.81], [-8.93, -2.19, 24.51], [-9.73, -8.09, 23.62], [-1.31, -1.36, 23.32], [-6.49, -9.49, 23.17], [-4.25, -0.05, 23.06], [-8.81, -0.22, 22.77], [-11.05, -9.58, 22.44], [-8.13, -8.81, 21.63], [-2.49, -0.68, 21.39], [-10.32, -7.84, 21.14], [-9.68, -1.86, 21.13], [-5.14, -10.13, 20.43], [-9.57, -10.26, 20.43], [-7.16, -9.23, 19.55], [-11.52, -9.18, 19.41], [-8.32, -0.33, 18.47], [-1.54, -1.29, 19.07], [-9.43, -8.22, 18.98], [-3.7, -0.33, 18.34]], "relaxed_positions_A": [[-8.05, -0.42, 6.79], [-6.1, -2.19, 6.79], [-7.08, -3.9, 6.57], [-9.44, -1.3, 8.1], [-8.23, -3.02, 8.17], [-5.93, -4.8, 8.16], [-5.92, -2.2, 9.62], [-8.25, -0.41, 9.62], [-9.44, -3.91, 9.65], [-7.08, -1.3, 11.16], [-5.88, -4.8, 11.16], [-8.29, -3.01, 11.16], [-8.29, -0.42, 12.64], [-5.89, -2.19, 12.66], [-7.09, -3.9, 12.64], [-9.44, -1.31, 14.17], [-8.24, -3.03, 14.22], [-5.91, -4.79, 14.18], [-5.89, -2.19, 15.67], [-8.28, -0.42, 15.68], [-9.47, -3.92, 15.77], [-7.09, -1.29, 17.21], [-5.97, -4.85, 17.04], [-8.13, -3.04, 17.14], [-3.33, -0.42, 6.79], [-1.38, -2.19, 6.79], [-2.36, -3.9, 6.57], [-4.72, -1.3, 8.1], [-3.51, -3.02, 8.17], [-10.65, -4.8, 8.16], [-1.2, -2.2, 9.62], [-3.53, -0.41, 9.62], [-4.72, -3.91, 9.65], [-2.36, -1.3, 11.16], [-10.6, -4.8, 11.16], [-3.57, -3.01, 11.16], [-3.56, -0.42, 12.65], [-1.17, -2.19, 12.66], [-2.36, -3.9, 12.64], [-4.71, -1.3, 14.18], [-3.5, -3.0, 14.2], [-10.66, -4.78, 14.21], [-1.19, -2.19, 15.69], [-3.53, -0.4, 15.69], [-4.67, -3.89, 15.71], [-2.26, -1.29, 17.29], [-10.79, -4.83, 17.18], [-3.43, -3.02, 17.19], [-8.05, -5.62, 6.79], [-6.1, -7.39, 6.79], [-7.08, -9.11, 6.57], [-9.44, -6.51, 8.1], [-8.23, -8.22, 8.17], [-5.93, -10.01, 8.16], [-5.92, -7.4, 9.62], [-8.25, -5.62, 9.62], [-9.44, -9.11, 9.65], [-7.08, -6.51, 11.16], [-5.88, -10.01, 11.16], [-8.29, -8.22, 11.16], [-8.27, -5.62, 12.66], [-5.89, -7.4, 12.65], [-7.07, -9.12, 12.64], [-9.46, -6.5, 14.13], [-8.24, -8.23, 14.15], [-5.93, -10.01, 14.21], [-5.92, -7.39, 15.59], [-8.29, -5.64, 15.63], [-9.47, -9.09, 15.63], [-7.18, -6.51, 17.14], [-5.95, -9.92, 17.2], [-8.18, -8.29, 17.06], [-3.33, -5.62, 6.79], [-10.82, -7.39, 6.79], [-11.8, -9.11, 6.57], [-4.72, -6.51, 8.1], [-12.95, -8.22, 8.17], [-10.65, -10.01, 8.16], [-10.64, -7.4, 9.62], [-3.53, -5.62, 9.62], [-4.72, -9.11, 9.65], [-11.8, -6.51, 11.16], [-10.6, -10.01, 11.16], [-13.01, -8.22, 11.16], [-3.55, -5.61, 12.64], [-10.62, -7.41, 12.65], [-11.81, -9.12, 12.63], [-4.72, -6.51, 14.13], [-12.96, -8.24, 14.17], [-10.66, -10.01, 14.19], [-10.65, -7.38, 15.63], [-3.52, -5.62, 15.62], [-4.74, -9.1, 15.69], [-11.88, -6.52, 17.21], [-10.67, -9.99, 17.12], [-12.82, -8.29, 17.06], [-2.34, -3.06, 29.52], [-11.04, -5.44, 29.25], [-4.43, -2.13, 28.98], [-7.08, -3.05, 28.98], [-7.43, -0.8, 28.94], [-3.7, -4.54, 28.47], [-10.73, -3.51, 27.55], [-5.55, -3.72, 27.49], [-5.96, -1.45, 27.18], [-10.04, -5.91, 27.07], [-3.53, -2.54, 26.75], [-2.7, -4.97, 26.43], [-9.16, -4.21, 25.74], [-6.75, -3.18, 25.46], [-1.83, -3.27, 25.1], [-4.4, -4.23, 25.07], [-4.84, -1.95, 24.9], [-10.54, -5.69, 24.6], [-6.64, -1.15, 23.68], [-2.93, -4.88, 23.44], [-3.35, -2.59, 23.17], [-5.88, -3.57, 23.17], [-10.42, -3.7, 22.84], [-7.99, -2.62, 22.55], [-5.05, -1.8, 21.84], [-4.13, -4.35, 21.49], [-7.23, -0.85, 21.02], [-11.12, -5.4, 21.11], [-2.15, -3.12, 20.86], [-6.38, -3.29, 20.8], [-3.9, -2.12, 19.87], [-8.17, -2.53, 19.62], [-10.01, -3.78, 19.28], [-3.02, -4.57, 19.24], [-6.11, -1.63, 18.82], [-5.12, -3.77, 19.02], [-3.91, -6.53, 29.52], [-12.62, -8.92, 29.25], [-6.0, -5.6, 28.98], [-8.65, -6.52, 28.98], [-9.0, -4.27, 28.94], [-5.27, -8.02, 28.47], [-12.3, -6.98, 27.55], [-7.12, -7.19, 27.49], [-7.54, -4.92, 27.18], [-11.61, -9.38, 27.07], [-5.1, -6.01, 26.75], [-4.28, -8.44, 26.43], [-10.74, -7.68, 25.74], [-8.32, -6.65, 25.46], [-3.4, -6.75, 25.1], [-5.98, -7.7, 25.07], [-6.41, -5.42, 24.9], [-12.11, -9.16, 24.6], [-8.19, -4.64, 23.73], [-4.49, -8.37, 23.43], [-4.94, -6.1, 23.22], [-7.47, -7.08, 23.1], [-11.96, -7.09, 22.86], [-9.56, -6.13, 22.59], [-6.54, -5.4, 21.78], [-5.67, -7.95, 21.46], [-8.62, -4.49, 21.27], [-12.78, -8.86, 21.29], [-3.6, -6.63, 20.82], [-7.79, -6.91, 20.53], [-5.44, -5.82, 19.85], [-9.56, -6.02, 19.48], [-11.56, -6.95, 19.05], [-4.46, -8.33, 19.23], [-7.62, -4.76, 19.05], [-6.36, -7.38, 18.6], [-5.49, -10.01, 29.52], [-9.47, -1.97, 29.25], [-7.58, -9.07, 28.98], [-10.23, -9.99, 28.98], [-10.58, -7.74, 28.94], [-2.13, -1.07, 28.47], [-9.15, -0.04, 27.55], [-3.98, -0.25, 27.49], [-9.11, -8.39, 27.18], [-8.46, -2.44, 27.07], [-6.68, -9.48, 26.75], [-1.13, -1.49, 26.43], [-7.59, -0.74, 25.74], [-9.9, -10.13, 25.46], [-4.97, -10.22, 25.1], [-2.83, -0.76, 25.07], [-7.98, -8.89, 24.9], [-8.96, -2.22, 24.6], [-9.77, -8.11, 23.72], [-1.35, -1.41, 23.43], [-6.54, -9.52, 23.27], [-4.28, -0.07, 23.13], [-8.91, -0.23, 22.79], [-11.09, -9.61, 22.55], [-8.07, -8.88, 21.66], [-2.46, -0.74, 21.47], [-10.27, -7.88, 21.23], [-9.68, -1.94, 21.17], [-5.11, -10.2, 20.43], [-9.59, -10.3, 20.58], [-7.14, -9.29, 19.58], [-11.5, -9.31, 19.44], [-8.36, -0.36, 18.47], [-1.6, -1.38, 19.11], [-9.43, -8.34, 19.06], [-3.76, -0.34, 18.41]], "largest_force_eV_per_A": 0.038}, "run_times": ["structure search with the learned potential PET-MAD and D3 (204 atoms): 692 s on 16 vCPUs (AMD EPYC).", "r²SCAN+rVV10 relaxation of a slab in our DFT code, 7 runs (96 to 204 atoms): 72 to 929 s each on 16 vCPUs (AMD EPYC, Intel Xeon).", "r²SCAN+rVV10 single point of a slab in our DFT code, 3 runs (204 atoms): 273 to 487 s each on 60 vCPUs (AMD EPYC, Intel Xeon).", "r²SCAN+rVV10 single point of a slab in our DFT code, 4 runs (96 to 108 atoms): 83 to 153 s each on 16 vCPUs (AMD EPYC)."]}